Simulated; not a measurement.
{"formula": "BaAg2Cl6", "space_group": "Immm", "property": "plasma frequency and Fermi velocity", "method": {"name": "r²SCAN+rVV10", "program": "The DFT code and BoltzTraP2 26.3.1", "known_error": "In our tests on 28 metals, its plasma frequencies missed the measured ones by 13% in the median and were mostly too high, most of all in the magnets Fe and FeSn, at 1.7 and 2.6 times the measured."}, "notes": ["BoltzTraP2 interpolated the bands from 166 irreducible k-points. The sums over the Fermi surface are at 300 K, without spin–orbit coupling. The plasma frequency is Drude's, unscreened. All electrons are taken to have one mean free path λ, which isn't calculated. Correlations that make electrons heavier are left out."], "caution": "The crystal's structure or ground state is in some doubt; see the notes after the results.", "values": {"plasma_frequency_eV": 2.55, "rms_fermi_velocity_1e5_m_per_s": 4.47, "resistivity_times_mean_free_path_1e-16_ohm_m2": 34.9, "lowest_plasma_frequency_eV": 1.68, "highest_plasma_frequency_eV": 3.37, "resistivity_times_mean_free_path_along_best_axis_1e-16_ohm_m2": 21.1, "resistivity_times_mean_free_path_along_worst_axis_1e-16_ohm_m2": 67.0}, "structure": {"cell": {"a": 5.212, "b": 5.654, "c": 15.888}, "sites": [["Ag", "4i", 0, 0, 0.2536], ["Ba", "2b", 0, 0.5, 0.5], ["Cl", "4i", 0, 0, 0.1032], ["Cl", "4i", 0, 0, 0.4037], ["Cl", "4j", 0.5, 0, 0.2461]], "relaxed_in": "r²SCAN+rVV10", "starting_structure": "a calculated one from the Alexandria database"}, "ground_state": {"method": "r²SCAN+rVV10", "program": "dft", "energy_above_hull_meV_per_atom": 22, "magnetic_order": "none"}, "notes_on_the_results": {"notes": ["The plasma frequency is 3.37 eV along a, 2.30 along c and 1.68 along b, with a root mean square of 2.55. On their own k-mesh, these sums have 0.32 states per eV and atom at the Fermi level.", "The resistivity times λ is 21.1 × 10⁻¹⁶ Ω m² along a, 42.6 along c and 67.0 along b, with a harmonic mean of 34.9.", "The remaining notes are on the crystal's structure and ground state.", "By the formula's charges, there are holes on its Ag or its anions, which r²SCAN+rVV10 may spread too far. So the real crystal may have moments or a gap, as most other salts with such holes do in our calculations."]}, "run_times": {"this_property": ["r²SCAN+rVV10 single point with band energies, 3 runs (9 atoms, 200 k-points): from 12 s (bands at 65 k-points) to 18 s (bands at 166 k-points) on 16 vCPUs (Intel Xeon), summing to 43 s.", "BoltzTraP2, band interpolation and Boltzmann transport, 2 runs (9 atoms, 4 bands): 2 s (65 irreducible k-points) and 2 s (166 irreducible k-points) on 4 vCPUs (AMD EPYC).", "Together these used 12 vCPU-minutes."]}}